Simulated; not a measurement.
{"formula": "LiAgMnI4", "space_group": "I-4", "property": "refractive index and optical absorption", "method": {"name": "r²SCAN+U+rVV10 by independent particles, moved to HSE06's gap, without excitons, local fields, phonons or spin–orbit coupling", "program": "dft", "known_error": "We have no test on magnets, and in our tests on 54 other crystals with direct gaps over 1.2 eV, it missed the refractive index measured below the gap by 3% on average."}, "notes": ["In a magnet one shift for all transitions is crude, and those within an ion's own shell, which colour many such crystals, are missing.", "Spin–orbit coupling, which is left out, narrows the band gap by an estimated 0.27 eV, and may move the onsets by as much.", "The onsets share the error of HSE06's gap. We have no test on such magnets, and in our tests on 44 magnetic insulators of 3d metals HSE06 missed the measured gap by 0.7 eV on average.", "The remaining notes are on the crystal's structure and ground state.", "In our tests on five chlorides and bromides, the gap in r²SCAN with a U was up to 1.5 eV too narrow.", "With spin–orbit coupling a gap in r²SCAN+U+rVV10 is usually too narrow, so it needn't be nearer the real one than the gap without.", "r²SCAN+U+rVV10 can choose the wrong magnetic order, or give one to a crystal that really has none."], "caution": "The crystal's structure or ground state is in some doubt; see the notes after the results.", "structure": {"cell": {"a": 6.331, "c": 12.41}, "sites": [["Li", "2a", 0, 0, 0], ["Ag", "2b", 0, 0, 0.5], ["Mn", "2c", 0, 0.5, 0.25], ["I", "8g", 0.2513, 0.2359, 0.1329]], "relaxed_in": "r²SCAN+U+rVV10 (U = 1.7 eV on Mn)", "starting_structure": "a calculated one from the Alexandria database"}, "values": {"refractive_index_at_long_wavelengths": 1.99, "electronic_permittivity": 3.95, "refractive_index_at_589_nm": 2.06, "refractive_index_at_589_nm_by_polarisation": {"across c": 2.06, "along c": 2.05}, "birefringence_at_long_wavelengths": 0.005, "birefringence_at_589_nm": 0.003, "abbe_number": 20, "onset_of_direct_absorption_at_1_per_μm_eV": 3.87, "onset_above_band_gap_eV": 0.06, "onset_of_direct_absorption_at_10_per_μm_eV": 4.47, "direct_absorption_at_589_nm_per_μm": 0, "efficiency_of_an_ideal_solar_cell_0.5_μm_thick_by_direct_absorption_percent": 0.1}, "ground_state": {"method": "r²SCAN+U+rVV10", "program": "dft", "energy_above_hull_meV_per_atom": 33, "magnetic_order": "ferromagnetic", "kind_of_order_is_decided_in_this_method": false}, "notes_on_the_results": {"notes": ["Every transition is moved up by 0.66 eV, which makes the least direct gap 3.81 eV, as in HSE06. That is also its band gap.", "The transition across r²SCAN+U+rVV10's least direct gap, at Γ, is allowed: its Kane energy 2|p|²/m is 6.84 eV, as a mean over polarisations (6.9 across c and 6.6 along c). That is summed over the 3 transitions within about 0.03 eV of the lowest.", "The polarisations' onsets lie close together: their spread, from where one reaches 1 per μm to where all do, is 0.01 eV.", "Up to 11 eV, the mean ε₂, smoothed by 0.1 eV, has peaks of 2.9 at 4.8 eV, 4.1 at 5.7 eV and 7.1 at 8.3 eV.", "The remaining notes are on the crystal's structure and ground state.", "The magnetic order is undecided, since the lowest states are too close to rank with confidence.", "The gap depends on the order: in r²SCAN+U+rVV10 and on the same k-points, another state, with opposed spins and no net moment, has a gap that is 0.27 eV wider."]}, "run_times": {"this_property": ["HSE06 single point with band energies (7 atoms, 3×3×3 k-mesh, bands at 4 k-points, spin-polarised): 78 s on 16 vCPUs (Intel Xeon).", "r²SCAN+U+rVV10 single point with independent-particle optics (7 atoms, 144 k-points, 36-point k-mesh for the optics, 103 bands, k·p interpolation between the k-points, spin-polarised): 2.4 min on 4 vCPUs (Intel Xeon).", "r²SCAN+U+rVV10 single point with independent-particle optics (7 atoms, 144 k-points, 1 k-point for the optics, 23 empty bands, spin-polarised): 3.3 min on 4 vCPUs (Intel Xeon).", "Together these used 43 vCPU-minutes."]}}